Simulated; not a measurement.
{"formula": "YbPo", "space_group": "Fm-3m", "property": "surface energy and work function", "of": {"face": "(1 1 1)", "termination": "half a plane of Po, with Yb at 1.85 Å beneath it as cut"}, "method": {"name": "r²SCAN+rVV10 on a slab", "program": "dft", "known_error": "In our r²SCAN tests, work functions were 0.2 eV too low on average and up to 0.7 (37 faces of 16 crystals), and five elements' mean surface energies within 21% of measurement; compounds' are untested."}, "notes": ["The surface stress is rough: in our test on one face of a metal, it went from 0.8 to 1.9 N/m with the mesh and the thickness.", "The cut leaves half of one plane on each side, and a face that ends in a whole plane can have very different values.", "The cut breaks 16.9 Yb–Po (3.20 Å) bonds per nm², for the two new faces together.", "The values leave out spin–orbit coupling.", "The remaining notes are on the crystal's structure and ground state.", "Nearly all the compounds of Po from which the hull is built are copies of like elements' compounds, so a missing competing phase is likelier than usual.", "r²SCAN binds trivalent Yb too weakly, by about 0.6 eV for each Yb atom beyond its usual error, and divalent YbCl₂ by 0.4, in our tests against measurement. It also puts Yb's filled 4f levels too high, which narrows the gap of a compound of divalent Yb or closes it."], "caution": "The crystal's structure or ground state is in some doubt; see the notes after the results.", "values": {"surface_energy_J_per_m2": 1.03, "work_function_eV": 4.33, "tensile_surface_stress_averaged_over_directions_N_per_m": -0.1, "outer_atoms_move_out_from_slab_middle_A": {"Po": 0.07}}, "structure": {"cell": {"a": 6.407}, "sites": [["Yb", "4a", 0, 0, 0], ["Po", "4b", 0.5, 0.5, 0.5]], "relaxed_in": "r²SCAN+rVV10", "starting_structure": "a measured one from the Crystallography Open Database", "slab": {"atoms": 16, "thickness_A": 14.8, "surface_cell": {"a": 4.53, "b": 7.85, "gamma": 90.0}}}, "ground_state": {"method": "r²SCAN+rVV10", "program": "dft", "energy_above_hull_meV_per_atom": 0, "magnetic_order": "none"}, "notes_on_the_results": {"notes": ["The slab is bare and stoichiometric. A learned potential (PET-MAD) chose its cut and starting positions, from which r²SCAN+rVV10 relaxed it. A reconstruction may have been missed, and no other thickness was tried.", "Another cut of this face gives 1.01 J/m².", "The remaining notes are on the crystal's structure and ground state.", "Its volume ends 6% smaller than in the measured structure from which it began, which is beyond the usual error.", "Spin–orbit coupling takes the ground state's density of states at the Fermi level from 0.28 to 4.67 per eV per atom. So large a change may come from a sharp peak, and is then unreliable."]}, "run_times": {"this_property": ["The learned potential PET-MAD, first guess at the structure, which DFT may not use (2 atoms): 9 s on 4 vCPUs (Intel Xeon).", "The learned potential PET-MAD, screening and relaxations of candidate slabs, 3 runs (at most 112 atoms): from 22 s (1 face) to 59 s (8 faces) on 16 vCPUs, summing to 1.8 min.", "r²SCAN+rVV10 relaxation in a fixed cell, 5 runs (cell with vacuum): from 37 s (10 atoms, 64 k-points, 3 steps) to 14 min (28 atoms, 24 k-points, 4 steps) on 16 vCPUs, summing to 26 min.", "r²SCAN+rVV10 single point, 5 runs: from 3.6 min (2 atoms, 3,024 k-points) to 6.5 min (4 atoms, 1,512 k-points) on 4 vCPUs (Intel Xeon), summing to 26 min.", "r²SCAN+rVV10 single point, 4 runs (cell with vacuum): from 2.2 min (14 atoms, 108 k-points) to 5.6 min (16 atoms, 84 k-points) on 16 vCPUs, summing to 14 min.", "Together these used 13 vCPU-hours.", "These runs were for 5 cuts of its faces together."]}}